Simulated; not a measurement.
{"formula": "YCu2O4", "space_group": "I4_1/a", "property": "relaxed structure and formation energy", "method": {"name": "r²SCAN", "program": "dft", "known_error": "On oxides and halides in our tests, it missed measured formation enthalpies by 0.07 eV per atom and volumes by 1% on average. Its competing phases and elements may have used one too. Put on one zero, their energies agreed within 0.13 meV per atom in nine of ten, but about one magnetic run in fifty ended in another state."}, "notes": ["A learned potential took the relaxation's first steps, and DFT finished it. No distortion of lower symmetry was looked for, except any that an order of spins or orbitals brings, so the crystal may be unstable against one.", "The hull is built from a list of measured and predicted phases of these elements, in the same method. Most of those were relaxed by a learned potential and then loosely by DFT, which in a few left the potential's cell as it was.", "In our tests the cohesive energies of 22 transition metals missed by 0.4 eV per atom on average, and a compound carries its elements' errors in proportion.", "The formation energy is relative to hcp Y (ferromagnetic in r²SCAN, unlike the real metal; the moments lower that metal by about 40 meV per Y atom), fcc Cu and O₂ molecules.", "r²SCAN can choose the wrong magnetic order, or give one to a crystal that really has none."], "caution": "Some of these results are doubtful; see the notes after them.", "values": {"formation_energy_eV_per_atom": -1.91, "energy_above_hull_meV_per_atom": 0, "cohesive_energy_eV_per_atom": 5.23, "band_gap_eV": 0.4, "gap_is_direct": false, "least_direct_gap_eV": 0.47, "density_g_per_cm3": 6.12, "volume_Å3_per_atom": 10.85, "magnetic_order": "antiferromagnetic", "kind_of_order_is_decided_in_this_method": true, "net_moment_μB_per_formula_unit": 0.0, "dimensions_of_bonding": 3, "is_polar": false, "nearest_neighbours_Å": {"Cu–O": 1.87, "Y–O": 2.37}, "neighbours": {"Y": "8 O (4 at 2.37 and 4 at 2.38 Å) [distorted YO₈ triangular dodecahedron]", "Cu": "4 O (2 at 1.87 and 2 at 1.90 Å) and 2 Cu at 2.82 Å [CuO₄ square, angles 85 to 95°]", "O": "2 Cu at 1.87 and 1.90 Å (111° apart) and 2 Y at 2.37 and 2.38 Å"}, "shortest_distances_of_other_pairs_Å": {"Y–Cu": 3.37, "Y–Y": 3.7}, "lowest_mixture_of_other_formulas": [{"formula": "Y6Cu11O24", "space_group": "P-1", "share_of_atoms": 0.732, "formation_energy_eV_per_atom": -1.885, "structure_is_from": "the Materials Project"}, {"formula": "CuO", "space_group": "C2/c", "share_of_atoms": 0.179, "formation_energy_eV_per_atom": -0.771, "structure_is_from": "the Materials Project"}, {"formula": "Y2O3", "space_group": "Ia-3", "share_of_atoms": 0.089, "formation_energy_eV_per_atom": -3.871, "structure_is_from": "the Materials Project"}], "energy_above_that_mixture_meV_per_atom": -47}, "structure": {"origin_choice": 2, "cell": {"a": 5.637, "c": 9.561}, "sites": [["Y", "4a", 0, 0.25, 0.125], ["Cu", "8d", 0, 0, 0.5], ["O", "16f", 0.1465, 0.0405, 0.3232]], "relaxed_in": "r²SCAN", "before_relaxation": {"source": "a calculated one from the Alexandria database", "space_group": "I4_1/a", "origin_choice": 2, "cell": {"a": 5.703, "c": 9.644}, "sites": [["Y", "4a", 0, 0.25, 0.125], ["Cu", "8d", 0, 0, 0.5], ["O", "16f", 0.1478, 0.0414, 0.3229]]}}, "notes_on_the_results": {"notes": ["Through its 8 O, Y shares edges with 4 Y and 4 Cu, and corners with 8 Cu. Through its 4 O, Cu shares edges with 2 Y, and corners with 4 Y and 4 Cu (Cu–O–Cu 111°).", "Another structure of this formula, one from the Materials Project in space group C2/c, is level with the crystal, and has nearly the same volume.", "The relaxed crystal is itself among the listed phases, one built by analogy with a form of DyCu₂O₄.", "In its magnetic order, a distortion strains the crystal by up to 1.8% and shifts atoms by up to 0.05 Å, which is averaged out in the structure that is given. Before that averaging, half of Cu has 4 O (2 at 1.84 and 2 at 1.86 Å) and half has 4 O (2 at 1.91 and 2 at 1.94 Å).", "The band gap is indirect, from a point near k = (0.09, 0.27, 0.74) to the zone-boundary point k = (0, 0, 1). The least direct gap lies at a point near k = (0.16, 0.05, 1). Here k is in the reciprocal axes of the conventional cell.", "Without a U, the gap in r²SCAN of a compound with moments on an open d shell can be several times too narrow."]}, "run_times": {"relaxation_and_ground_state": ["The learned potential PET-MAD, first guess at the structure, which DFT may not use (14 atoms): 11 s on 4 vCPUs (Intel Xeon).", "r²SCAN single point, 4 runs (14 atoms): from 9 s (6×6×6 k-mesh, light settings) to 14 s (6×6×6 k-mesh, spin-polarised, light settings) on 4 vCPUs (AMD EPYC), summing to 46 s.", "r²SCAN single point, 7 runs (spin-polarised): from 9 s (14 atoms, 6×6×6 k-mesh, light settings) to 22 s (28 atoms, 108 k-points, light settings) on 16 vCPUs (AMD EPYC), summing to 1.8 min.", "r²SCAN relaxation, 2 runs (14 atoms, 245 k-points, spin-polarised): 12 s (5 steps) and 30 s (8 steps) on 16 vCPUs (AMD EPYC).", "r²SCAN single point, 2 runs (spin-polarised, light settings): 17 s (14 atoms, 6×6×6 k-mesh) and 3.0 min (28 atoms, 108 k-points) on 16 vCPUs (AMD EPYC).", "r²SCAN single point with band energies, 2 runs (14 atoms, 245 k-points, spin-polarised): 20 s (bands at 38 k-points) and 29 s (bands at 448 k-points) on 16 vCPUs (AMD EPYC).", "Together these used 1.8 vCPU-hours."]}}